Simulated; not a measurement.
{"kind": "the pinning of a ferroelectric domain wall by a point defect", "material": "HfO₂", "phase": "the polar orthorhombic phase (Pca2₁), with its long axis a, its polar and spacer layers of oxygen stacked along b, and its polar axis c. Its non-polar parent is taken as the cubic fluorite", "condition": "on its own relaxed lattice", "wall": "180° wall on (010), with the tetragonal pattern reversed and the polar layers in register, which is locally Pbca", "domains": "B is A under the operation (a,b,−c) about a cation's site of the cubic fluorite. The tetragonal pattern is the oxygen columns' alternating shift along a.", "route": "As the wall moves, the threefold oxygens pass through the cations' plane, into the next tetrahedron along c. A layer that is half switched shears towards the monoclinic phase, and isn't counted as a form of this wall.", "defect": "La in place of Hf paired with a vacancy of O, with a charge of +1", "site": "at (0, 0, 0) and (−0.25, −0.25, −0.25) of the non-polar parent's cell. The oxygen's site has 3 cation neighbours in A and 3 in B", "method": "Plane-wave PAW DFT at 0 K, with no applied field and no zero-point energy, in our DFT code, whose builds are named with the runs below. The main method is r²SCAN+rVV10, on whose forces the structures were relaxed. The periodic cell has 168 sites and two walls, and is 35 Å long. Its vectors are held at the clean cell's, midway through a step. The defect repeats every 7.3 Å along the wall, one to 53 Å², and every energy is for that area. A uniform background balances its charge, with no correction. Its images make a charged sheet, whose field can attract a wall that is more polarisable than a domain. One wall was put at 4 places, 5.0 Å apart. At each, the defect began on its own site, wherever the switching had carried that, and its diffusion wasn't searched. Deep in a domain the defect lies 11.9 Å or more from either wall. Each time DFT relaxed it, the learned potential PET-MAD then relaxed 11 shaken copies, and DFT tried the lowest other forms that it found, and those from the wall's other places, if any. PET-MAD also relaxed up to 23 starts each time with one nearby oxygen moved by about 1 Å. DFT tried up to three low forms from those, and any like forms from the other places, short of a hop, which lowered none of the structures. Switching carries one part of the defect along, and a wall that leaves it behind wasn't calculated. A wall's stated distance leaves out any slide or lean of under a fifth of a step. At its lowest place, the host's moves and any empty site count from a clean cell whose wall lies only about there, which can shift them by 0.1 Å or more. A climbing elastic band joins each place to the next. It began on the clean wall's path, and on another too where PET-MAD found a lower one from other orders of the moving rows. The values in r²SCAN, PBEsol, LDA and HSE06 are single points on the main method's structures, stretched to each one's own lattice, which tend to agree better than separate relaxations would. Our DFT code's energies are on a shifted 2×2×1 k-mesh, at a cutoff of 540 eV (510 in HSE06). Its search for lower electronic states was on for each of those points, which were closed shells, without spin.", "numerical_checks": "For 55 cases in AlN, GaN and ZnO, a cell of 1.5 or 2 times the area, with longer columns, changed 54 bindings by 0.012 eV on average (7% of their mean size, and 0.15 eV at most, though some under 0.04 eV rose by half or more), and one by 0.22 eV, or 46% (GaN's N vacancy with a charge of +3, which took another form in the wider cell). But the barrier through the defect, less the clean wall's, fell in 46 of the 47 that have one, on average by about 100% of its mean size, and in nine enough to change its sign. For three defects in PbTiO₃, at 2.25 times the area, those two changes were 27% and 87%. For six at HfO₂'s Pbca wall, at twice the area, they were 7% and 104%, and for a charged vacancy the second changed sign. At another of HfO₂'s (010) walls three bindings fell by 8 to 38%, most for a charged vacancy that had held the wall partway through a step. So barriers, and such bindings, hold only for the cell that is named. Other walls of fluorites, and the niobates, hadn't been compared so. In 16 cases VASP's bindings on the same structures differed by 4% on average. Three times as many shaken copies changed none of 15 defects in AlN, HfO₂ and PbTiO₃ by over 1 meV, but shakes can miss a lower form altogether. Only fluorites can have had such starts, and the method says if they did. ", "series": ["The 180° wall on (010), with the tetragonal pattern reversed and the polar layers in register, which is locally Pbca, moving so that the threefold oxygens pass through the cations' plane, into the next tetrahedron along c, in HfO₂, on its own relaxed lattice, with a defect at (0, 0, 0) and (−0.25, −0.25, −0.25) of the non-polar parent's cell, in a supercell of 168 sites, changing the defect", "The 180° wall on (010), with the tetragonal pattern reversed and the polar layers in register, which is locally Pbca, moving so that the threefold oxygens pass through the cations' plane, into the next tetrahedron along c, with La in place of a cation paired with a vacancy of O, with a charge of +1, at (0, 0, 0) and (−0.25, −0.25, −0.25) of the non-polar parent's cell, in a supercell of 168 sites, changing the crystal"], "lab_check": "No measured wall energy, barrier or binding energy was found for HfO₂ or ZrO₂, so these values are unchecked. Of the first twelve 180° walls calculated in Hf₀.₅Zr₀.₅O₂, the main method's lowest is the one that is locally Pbca, which is the one that has been imaged (PMC8814215). That is a weak test, since earlier calculations agree. A preprint's line scans find more La at two of HfO₂'s walls than in the domains (arXiv:2603.15041), and our mark, set beforehand, was that La paired with a vacancy binds by over 0.05 eV at more than half of the walls. It does so at four of the six that were calculated, one of them by only 0.07 eV, and the other two give no binding, since the vacancy hops. That too is weak, as it tests only a sign, and our rule for telling a hop was settled after those runs.", "doubts": ["Some of these results are doubtful; see the notes after them."], "frame": "The wall lies in the xy plane, with the domain A above it and B below, and a step moves it upwards, so that B grows. From the non-polar parent, A's cations are shifted against its anions towards +x, and B's towards −x, and at a 90° wall both towards +z as well. A row is a line of atoms along x.", "meanings": "The binding energy is how far the lowest of the wall's places lies below the defect deep in the domain that it prefers. It's about zero or negative for a defect that repels the wall. It's counted from the named site, and another may be far lower even in a domain. The highest climb is the largest rise from any place to a later one as the wall passes, where steps beyond those calculated are taken to have the clean barrier.", "binding_energy_eV": {"r²SCAN+rVV10": -0.02, "r²SCAN": -0.021, "PBEsol": -0.019, "LDA": -0.019, "HSE06": -0.021}, "energy_deep_in_B_less_that_deep_in_A_eV": {"r²SCAN+rVV10": -1.281, "r²SCAN": -1.243, "PBEsol": -1.148, "LDA": -1.236, "HSE06": -1.267}, "clean_wall's_barrier_eV": {"r²SCAN+rVV10": 0.826, "r²SCAN": 0.856, "PBEsol": 0.806, "LDA": 0.84, "HSE06": 0.93}, "barrier_of_the_step_through_the_defect_upwards_and_downwards_eV": {"r²SCAN+rVV10": [0.695, 1.878], "r²SCAN": [0.733, 1.893], "PBEsol": [0.661, 1.728], "LDA": [0.634, 1.777], "HSE06": [0.774, 1.967]}, "highest_climb_to_pass_the_defect_upwards_and_downwards_eV": {"r²SCAN+rVV10": [0.942, 2.108], "r²SCAN": [0.98, 2.1], "PBEsol": [0.908, 1.955], "LDA": [0.929, 2.076], "HSE06": [1.051, 2.203]}, "agreement": "The methods agree on the sign of the defect's binding energy to the wall, and span 10% of the largest value. The methods agree on the sign of the barrier of the step through the defect, as the mean of its two directions, less the clean wall's, and span 21% of the largest value. The methods agree on the sign of the highest climb to pass the defect, in the harder direction, less the clean wall's barrier, and span 10% of the largest value.", "as_the_wall_passes": {"states": ["defect deep in A", "wall 8.1 Å below the pair's middle", "top of band 1", "wall 3.1 Å below the pair's middle", "top of band 2", "wall 1.9 Å above the pair's middle, in a changed form", "top of band 3", "wall 6.9 Å above the pair's middle", "defect deep in B"], "energies_eV": {"r²SCAN+rVV10": [0.0, 0.008, 0.811, -0.011, 0.684, -1.194, -0.252, -1.262, -1.281], "r²SCAN": [0.0, 0.009, 0.857, -0.014, 0.719, -1.174, -0.194, -1.222, -1.243], "PBEsol": [0.0, 0.008, 0.787, -0.005, 0.656, -1.072, -0.164, -1.129, -1.148], "LDA": [0.0, 0.007, 0.791, -0.002, 0.632, -1.145, -0.216, -1.217, -1.236], "HSE06": [0.0, 0.01, 0.935, -0.013, 0.761, -1.206, -0.155, -1.246, -1.267]}}, "in_r²SCAN+rVV10": {"clean_wall_energy_mJ_per_m2": -39, "single_domain": {"lattice_Å": {"a": 5.231, "b": 5.018, "c": 5.043}, "change_of_polarisation_as_the_wall_passes_by_Berry_phases_µC_per_cm2": 136.1}, "deep_in_A": {"La in place of Hf": {"distances_to_the_nearest_counter_ions_Å": [2.22, 2.31, 2.38, 2.39, 2.41, 2.43, 2.45, 3.38], "Bader_charge": 2.14}, "a vacancy of O": {"distances_of_the_nearest_counter_ions_from_the_empty_site_Å": [2.34, 2.37, 2.38, 3.19]}, "from_the_first_part_to_the_second_Å": [-1.84, -2.01, -1.66], "furthest_move_of_a_host_atom": "Hf, by 0.31 Å"}, "deep_in_B": {"La in place of Hf": {"distances_to_the_nearest_counter_ions_Å": [2.32, 2.39, 2.4, 2.41, 2.43, 2.46, 2.53, 2.6], "Bader_charge": 2.15}, "a vacancy of O": {"distances_of_the_nearest_counter_ions_from_the_empty_site_Å": [2.19, 2.31, 2.37, 3.22]}, "from_the_first_part_to_the_second_Å": [1.8, 3.27, -1.58], "furthest_move_of_a_host_atom": "O, by 1.09 Å"}, "at_the_lowest_of_the_wall's_places": {"La in place of Hf": {"distances_to_the_nearest_counter_ions_Å": [2.31, 2.39, 2.4, 2.41, 2.43, 2.46, 2.53, 2.61], "Bader_charge": 2.15}, "a vacancy of O": {"distances_of_the_nearest_counter_ions_from_the_empty_site_Å": [2.19, 2.31, 2.37, 3.23]}, "from_the_first_part_to_the_second_Å": [1.8, 3.26, -1.58], "furthest_move_of_a_host_atom": "O, by 1.09 Å"}}, "from_the_last_filled_level_to_the_first_empty_one_on_the_k-mesh_deep_in_A_deep_in_B_and_at_the_lowest_place_eV": {"about": "The charged sheet bends the bands across this cell, which can narrow these by 1 eV or more, and in a squat cell its images can widen them. So they're neither the crystal's gap nor a lone defect's level.", "r²SCAN+rVV10": [3.48, 4.23, 4.21], "HSE06": [4.53, 5.3, 5.28], "with_the_walls_and_no_defect": {"r²SCAN+rVV10": 5.1, "HSE06": 6.25}}, "structure_in_r²SCAN+rVV10": {"about": "The atoms within 3.9 Å of the first-named part of the defect at the lowest of the wall's places, in Å from it.", "atoms": ["La 0.000 0.000 0.000", "O 1.358 -1.398 1.249", "O -1.350 1.239 1.542", "O -1.235 -1.573 1.326", "O 1.334 1.315 1.521", "O -1.148 1.761 -1.215", "O 1.700 1.272 -1.249", "O -1.615 -1.323 -1.421", "O 1.474 -1.633 -1.400", "Hf -2.613 2.355 0.207", "Hf -0.115 -2.465 -2.555", "Hf -2.500 -0.268 2.532", "O -3.393 0.663 -0.914", "Hf 2.680 2.382 0.228", "Hf 2.511 -0.127 -2.567", "Hf 2.546 -0.264 2.553", "Hf -2.525 0.052 -2.600", "O -0.645 -0.728 3.494", "Hf 0.067 -2.547 2.600", "O -0.658 -3.485 -0.853", "Hf 0.015 2.669 2.487", "Hf -2.364 -2.849 0.228", "Hf 2.431 -2.876 0.207", "Hf -0.147 2.699 -2.683"]}, "notes_on_the_results": {"doubts": ["In 1 of the 6 relaxed structures, which are marked below, a host atom lies over 1 Å from its place in the clean cell, so the defect has changed its form there. Any value that rests on them includes that change, which in so narrow a cell can take in a whole layer of oxygen. Such a layer can be half reversed, so the wall's stated distances are then only nominal, a lower form at one place may have been refused as another's, and one step's barrier isn't like for like with other defects'."]}, "run_times": ["r²SCAN+rVV10 relaxation of the unit cell in our DFT code, with starts or steps proposed by the learned potential PET-MAD, and its Berry phases (12 atoms): 73 s on 8 vCPUs (AMD EPYC).", "r²SCAN+rVV10 relaxations and elastic bands of a clean wall in our DFT code, with starts or steps proposed by the learned potential PET-MAD (84 atoms): 2,595 s on 8 vCPUs (AMD EPYC).", "r²SCAN+rVV10 single points in our DFT code, with a search for lower electronic states, 2 runs (84 to 168 atoms): 558 to 1,245 s each on 8 vCPUs (AMD EPYC).", "r²SCAN+rVV10 relaxations and elastic bands of the clean wall in the defect's cell, in our DFT code, with starts or steps proposed by the learned potential PET-MAD (168 atoms): 2,444 s on 16 vCPUs (AMD EPYC).", "r²SCAN+rVV10 relaxations of the defect with the wall at one place, in our DFT code, with starts or steps proposed by the learned potential PET-MAD, 6 runs (167 atoms): 298 to 512 s each on 16 vCPUs (AMD EPYC, Intel Xeon).", "r²SCAN+rVV10 relaxations in our DFT code, where the defect's forms at the wall's places differed, from each other's, 2 runs (167 atoms): 1,022 to 2,129 s each on 16 vCPUs (AMD EPYC, Intel Xeon).", "a search by the learned potential PET-MAD for forms of the defect with one anion moved far, and r²SCAN+rVV10 relaxations in our DFT code of any low ones, 6 runs (167 atoms): 214 to 642 s each on 16 vCPUs (AMD EPYC, Intel Xeon).", "r²SCAN+rVV10 elastic bands of one step of the wall, in our DFT code, with starts or steps proposed by the learned potential PET-MAD, 3 runs (167 atoms): 1,554 to 5,373 s each on 16 vCPUs (AMD EPYC 9755, Intel Xeon, Intel Xeon 6975P-C).", "r²SCAN relaxation of the unit cell in our DFT code, with starts or steps proposed by the learned potential PET-MAD, and its Berry phases (12 atoms): 61 s on 8 vCPUs (AMD EPYC).", "r²SCAN single points in our DFT code, with a search for lower electronic states (168 atoms): 1,211 s on 8 vCPUs (AMD EPYC).", "PBEsol relaxation of the unit cell in our DFT code, with starts or steps proposed by the learned potential PET-MAD, and its Berry phases (12 atoms): 63 s on 8 vCPUs (AMD EPYC).", "PBEsol single points in our DFT code, with a search for lower electronic states (168 atoms): 417 s on 8 vCPUs (AMD EPYC).", "LDA relaxation of the unit cell in our DFT code, with starts or steps proposed by the learned potential PET-MAD, and its Berry phases (12 atoms): 55 s on 8 vCPUs (AMD EPYC).", "LDA single points in our DFT code, with a search for lower electronic states (168 atoms): 275 s on 8 vCPUs (AMD EPYC).", "HSE06 relaxation of the unit cell in our DFT code, with starts or steps proposed by the learned potential PET-MAD (12 atoms): 63 s on 8 vCPUs (AMD EPYC).", "HSE06 single points in our DFT code, with a search for lower electronic states (168 atoms): 107 s on one H200.", "r²SCAN+rVV10 single points in our DFT code, with a search for lower electronic states (167 atoms): 1,296 s on 16 vCPUs (Intel Xeon).", "r²SCAN single points in our DFT code, with a search for lower electronic states (167 atoms): 1,206 s on 16 vCPUs (Intel Xeon).", "PBEsol single points in our DFT code, with a search for lower electronic states (167 atoms): 796 s on 16 vCPUs (Intel Xeon).", "LDA single points in our DFT code, with a search for lower electronic states (167 atoms): 559 s on 16 vCPUs (Intel Xeon).", "HSE06 single points in our DFT code, with a search for lower electronic states (167 atoms): 200 s on one H100."]}